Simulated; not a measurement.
{"molecule": "SnMe2I2", "what": "The cross section and rate for the ionisation of diiododimethyltin by electrons, with its polarisability, in the gas", "formula": "C2H6I2Sn", "ligands": {"Me": "methyl"}, "about": "Each species is calculated as one molecule in vacuum, in its lowest form found. Molecules are chosen to fill series, and some have never been made.", "series": ["The ions of MMe2I2, in the gas", "The ions of SnI2X2, in the gas", "The ions of SnMe2X2, in the gas", "The ions of SnMeₙI2, in the gas", "The ions of SnMe₄₋ₙIₙ, in the gas", "The ions of SnMe2Iₙ, in the gas"], "method": {"structure": "The lowest form found of the neutral, a singlet, from starts that the learned potential OrbMol-v2 proposed. It was relaxed in ωB97X-D3(BJ), in PySCF.", "cross_section": "The binary-encounter-Bethe (BEB) model of Kim and Rudd (Phys. Rev. A 50, 3954), a formula with no fitted constant, on the binding and kinetic energies of Hartree–Fock orbitals from PySCF 2.15.1. Those are in def2-TZVP. The level with the largest share (92%) of the orbital that ωB97X-D3(BJ)'s ion lacks is moved to ωB97M-V's vertical ionisation energy, as is any that lies above that, and the others keep Hartree–Fock's energies, which are often too deep. The rates depend strongly on those levels, so they're rougher than the peak. It's the total over all the ions that a collision gives, but leaves out excitation followed by autoionisation. Orbitals of like energies are listed together. Atoms beyond Ne have that basis uncontracted, and SBKJC core potentials, after Huo and Kim (Chem. Phys. Lett. 319, 576). Ionisation from those cores is left out.", "on_G₀W₀'s_levels": "The same sum, on ωB97X-D3(BJ)'s orbitals in that basis, with their binding energies from PySCF's G₀W₀ (density-fitted, by analytic continuation), and with no level moved. Each estimates a band of the photoelectron spectrum, without spin–orbit coupling, though beyond about 20 eV a real band often breaks up into satellites. Levels that DFT puts deeper than 40 eV only keep DFT's energies, and are marked so. A level's make-up is Löwdin's, in the free atoms' orbitals.", "dipole_and_polarisability": "ωB97M-V without its VV10 term, in PySCF, with all electrons in x2c-TZVPPall and diffuse functions. The polarisability is the electronic part alone, from the dipole in small static fields."}, "checks_against_measurements": ["On 13 measured peak cross sections of main-group molecules (etchants, CO2 and halides of Si, Ga, Ge and Sn), BEB on Hartree–Fock's levels is off by a mean of 1.54 Å² (20.6%), and it misses the limits that were set beforehand (20% in values, 50% in their differences, and 85% of those with the right sign). Its mean signed error is -9.8%, and its largest is 3.71 Å². Its differences between related molecules are 38% off, and 10 of the 11 that are clearly not zero have the right sign. On those 13, BEB on G₀W₀'s levels is off by 22.7%, and misses the limits too. On 7 more (alcohols, oxides of nitrogen and C2H2), which are too few to judge, the two are off by 12.5% and 20.6%, or 16.1% and 19.5% with a rough value for SiMe4.", "The rates, and the cross sections away from the peak, aren't checked.", "On 240 measured photoelectron bands up to 20 eV, of 50 small closed-shell molecules with no metal (matched in order), G₀W₀ is off by a mean of 0.24 eV (1.6%) and at most 1.0 eV, which passes the limit of 3% that was set beforehand. On 58 measured first bands of closed shells, many with heavy atoms, G₀W₀ is off by a mean of 0.15 eV (1.3%) and at most 0.5 eV, which passes the limit of 3% that was set beforehand. Radicals' aren't checked.", "On 16 measured polarisabilities (of hydrides, halides, three metallocenes and OsO4), ωB97M-V is off by a mean of 0.31 Å³ (3.6%), which passes the limit of 6% that was set beforehand, as do its trends. It had no case like this one, so this counts as unchecked."], "vertical_ionisation_energy_eV": {"ωB97M-V": 9.17, "PBE0-D3(BJ)": 8.87, "r²SCAN-D4": 8.77, "B2GP-PLYP-D3(BJ)": 9.01, "CCSD(T)": 9.15}, "Hartree–Fock_orbitals_[binding_eV,kinetic_eV,electrons]": [[9.9, 13.6, 2, "moved to the ionisation energy"], [10.0, 16.3, 2], [10.2, 13.0, 2], [10.2, 14.3, 2], [11.5, 13.5, 2], [11.7, 16.0, 2], [12.1, 21.4, 2], [15.8, 25.3, 8], [16.7, 14.8, 2], [23.9, 10.2, 2], [24.4, 11.8, 2], [25.8, 32.9, 2], [26.4, 28.6, 2], [305.8, 435.9, 4]], "BEB_cross_section_Å²": {"10 eV": 0.209, "12 eV": 1.89, "15 eV": 5.19, "20 eV": 10.1, "30 eV": 16.0, "50 eV": 19.7, "70 eV": 19.7, "100 eV": 18.2, "200 eV": 13.4, "500 eV": 7.45, "1000 eV": 4.41}, "its_peak": {"eV": 58, "Å²": 19.9}, "BEB_rate_coefficient_for_Maxwellian_electrons_m³_per_s": {"kT = 2 eV": {"value": 9.2e-16, "with_the_methods'_highest_and_lowest_ionisation_energies": [9.2e-16, 1e-15]}, "kT = 3 eV": {"value": 6.6e-15, "with_the_methods'_highest_and_lowest_ionisation_energies": [6.6e-15, 7.1e-15]}, "kT = 5 eV": {"value": 3.8e-14, "with_the_methods'_highest_and_lowest_ionisation_energies": [3.8e-14, 3.9e-14]}, "kT = 10 eV": {"value": 1.7e-13, "with_the_methods'_highest_and_lowest_ionisation_energies": [1.7e-13, 1.7e-13]}}, "on_G₀W₀'s_levels": {"G₀W₀_levels_[binding_eV,kinetic_eV,electrons,make-up]": [[9.5, 13.8, 2, "99% I 5p"], [9.6, 17.3, 2, "78% I 5p"], [9.8, 13.2, 2, "99% I 5p"], [9.9, 14.7, 2, "90% I 5p"], [11.1, 14.0, 2, "76% I 5p"], [11.2, 16.5, 2, "53% I 5p, 23% C 2p"], [11.4, 21.6, 2, "54% C 2p, 21% Sn 5p"], [14.8, 25.5, 8, "58% C 2p, 36% H 1s"], [15.6, 15.1, 2, "33% Sn 5s, 30% C 2p"], [20.7, 10.4, 2, "88% I 5s"], [21.2, 16.9, 2, "64% I 5s"], [22.7, 33.8, 2, "52% C 2s, 39% H 1s"], [22.9, 23.9, 2, "37% C 2s, 27% H 1s"], [279.9, 435.5, 4, "99% C 1s", "DFT's"]], "BEB_cross_section_Å²": {"10 eV": 0.273, "12 eV": 2.32, "15 eV": 5.85, "20 eV": 11.3, "30 eV": 17.8, "50 eV": 21.5, "70 eV": 21.4, "100 eV": 19.7, "200 eV": 14.4, "500 eV": 7.97, "1000 eV": 4.71}, "its_peak": {"eV": 57, "Å²": 21.7}, "BEB_rate_coefficient_for_Maxwellian_electrons_m³_per_s": {"kT = 2 eV": 1.1e-15, "kT = 3 eV": 7.6e-15, "kT = 5 eV": 4.3e-14, "kT = 10 eV": 1.9e-13}, "agreement": "Its first level, at 9.50 eV, is within 1% of ωB97M-V's vertical ionisation energy without its spin–orbit shift. Its peak is 9% above that on Hartree–Fock's levels, and its rate at kT = 3 eV is 14% above theirs."}, "in_ωB97M-V": {"dipole_moment_D": 2.95, "mean_polarisability_Å³": 20.5}, "atoms_in_ωB97X-D3(BJ)_Å": "Sn 0.000 0.000 0.000; C 0.984 -0.150 -1.871; H 1.163 0.849 -2.269; H 1.936 -0.660 -1.728; H 0.367 -0.720 -2.566; C -1.890 0.958 0.034; H -1.784 1.986 -0.314; H -2.265 0.957 1.057; H -2.586 0.419 -0.609; I 1.597 1.308 1.652; I -0.312 -2.444 0.960", "run_times": ["ωB97X-D3(BJ) relaxations of a neutral species, with its vibrations, and its single points in four functionals and with spin–orbit coupling, and its ions at that structure, its Hartree–Fock orbitals and its dipole in small fields, in PySCF (11 atoms): 1,057 s on 8 vCPUs (Intel Xeon).", "ωB97X-D3(BJ) single points of a neutral and its cation, with the neutral's Hartree–Fock orbitals and G0W0 levels, in PySCF (11 atoms): 98 s on 8 vCPUs (AMD EPYC)."]}